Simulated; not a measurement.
{"formula": "MgInMoO4", "space_group": "Imma", "property": "Bader charges", "method": {"name": "r²SCAN+U (U = 2.7 eV on Mo), with Bader's analysis of the density", "program": "our DFT code", "known_error": "In our tests on over 100 crystals, our DFT code's and VASP's mean charges of an element differed by 0.01 e in the median, and by about 0.3 e at most, in perchlorates, where our DFT code's match a calculation with all the electrons."}, "notes": ["A Bader charge is not an oxidation state: in a salt it's usually smaller, and in an alloy it also counts how the atoms share the space.", "Our own script averages the atoms' charges, and gives any maximum of the density on a bond between two like atoms of a non-metal or metalloid to those atoms.", "The remaining notes are on the crystal's structure and ground state.", "The gap in r²SCAN+U may be too narrow, but a U on Mo or W can also open a gap in a crystal that is really a metal.", "r²SCAN+U can choose the wrong magnetic order, or give one to a crystal that really has none."], "caution": "The crystal's structure or ground state is in some doubt; see the notes after the results.", "structure": {"cell": {"a": 6.344, "b": 6.128, "c": 8.976}, "sites": [["Mg", "4e", 0, 0.25, 0.6245], ["In", "4c", 0.25, 0.25, 0.25], ["Mo", "4a", 0, 0, 0], ["O", "8h", 0, 0.0089, 0.2393], ["O", "8i", 0.2397, 0.25, 0.0063]], "relaxed_in": "r²SCAN+U (U = 2.7 eV on Mo)", "starting_structure": "a calculated one from the Alexandria database"}, "values": {"mean_charges_e": {"Mg": 1.75, "In": 1.93, "Mo": 1.91, "O": -1.4}, "mean_basin_volumes_Å3": {"Mg": 5.6, "In": 11.2, "Mo": 12.2, "O": 14.6}}, "ground_state": {"method": "r²SCAN+U", "program": "our DFT code", "energy_above_hull_meV_per_atom": 28, "magnetic_order": "antiferromagnetic"}, "notes_on_the_results": {"notes": ["The remaining notes are on the crystal's structure and ground state.", "A U works against bonds between atoms of Mo or W, and favours moments in their place. In this crystal, atoms of Mo or W have moments, and their polyhedra share edges or faces. Not all such neighbours really bond. But if these do, their moments, their couplings and the gap may be false, and a form with shorter bonds may be more stable. An oxide may also seem much more stable than it is: of 36 with such moments, the U lowered the energy above the hull in 28, and by over 100 meV per atom in 11."]}, "run_times": {"this_property": ["Our DFT code, r²SCAN+U single point with Bader charges (28 atoms, 108 k-points, spin-polarised): 39 s on 16 vCPUs (AMD EPYC)."]}}